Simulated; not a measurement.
{"formula": "InGa7As8", "space_group": "F-43m", "property": "self-trapping of a carrier as a small polaron", "of": {"carrier": "electron"}, "method": {"name": "r²SCAN supercell at one k-point, searched from several distortions in PBEsol, with the carrier's self-interaction avoided by taking its energy from an orbital of the distorted, neutral cell and its forces from a run with a twentieth of it", "program": "VASP 6.6.1, with our DFT code for the permittivities", "known_error": "In 34 cases in oxides and halides, of which only three were free holes, it agreed with measurement on whether a carrier traps itself."}, "notes": ["A starting distortion around a single atom was calculated for Ga, and for no other element.", "Only a few of the crystal's bonds and sites were distorted, so a trap elsewhere isn't ruled out."], "structure": {"cell": {"a": 11.448}, "sites": [["In", "4a", 0, 0, 0], ["Ga", "4b", 0.5, 0.5, 0.5], ["Ga", "24g", 0.0001, 0.25, 0.25], ["As", "16e", 0.1298, 0.1298, 0.1298], ["As", "16e", 0.625, 0.625, 0.625]], "relaxed_in": "r²SCAN", "starting_structure": "an ordered model of a disordered alloy, made by putting other elements into a structure from the Materials Project or the Crystallography Open Database and relaxing it with the learned potential PET-OMat"}, "values": {"trapping_energy_eV": 0.0}, "ground_state": {"method": "r²SCAN", "program": "our DFT code", "energy_above_hull_meV_per_atom": 14, "magnetic_order": "none"}, "notes_on_the_results": {"notes": ["The supercell has 64 atoms, and its images lie 11.4 Å apart. In that cell, at one mean-value k-point, away from Γ, VASP relaxed three starting distortions with PBEsol, in which none bound the electron, and then the likeliest of them with r²SCAN. In r²SCAN, at that k-point, the undistorted cell's lowest empty orbital is 60% on Ga and 38% on As, counting only what lies within spheres about the atoms, which would miss much of it if it is s-like.", "No self-trapped electron was found. From the likeliest starting structure it spread too far to count as localised in both functionals, even when the forces that it exerts on the atoms were artificially increased. So the trapping energy is given as 0. A large polaron, wider than the cell, isn't ruled out.", "The remaining notes are on the crystal's structure and ground state.", "At its size, the gap in r²SCAN is typically 20 to 40% too narrow, by our tests, and can be under half the real one."]}, "run_times": {"this_property": ["Our DFT code, r²SCAN single point (16 atoms, 3×3×3 k-mesh): 6 s on 4 vCPUs (AMD EPYC).", "Our DFT code, r²SCAN DFPT Γ-point phonons, permittivity and Born charges with their ground state (16 atoms, 5×5×5 k-mesh, 5×5×5 k-mesh for the density and further k-points of its own for the field's response): 1.9 min on 16 vCPUs (AMD EPYC)."]}}